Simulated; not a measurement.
{"formula": "Mn3SiN", "space_group": "Cmcm", "property": "magnetic ground state among collinear orders", "method": {"name": "r²SCAN", "program": "dft", "known_error": "On metals of V to Ni other than oxides and halides in our tests, it told rightly whether a magnet has a net moment or is an antiferromagnet in 82 of 96, made strong magnets' net moments 14% too large on average, and gave moments to 13 of 22 that have no magnetic order. Its competing phases and elements may have used any of our builds. Put on one zero, their energies agreed within 0.13 meV per atom in nine of ten, but about one magnetic run in fifty ended in another state."}, "notes": ["The moments are spins alone, and a site's is that within a sphere whose radius is about 0.4 of its atom's shortest bond.", "A label such as Mn1 counts that element's sites, in the structure's order.", "Plain r²SCAN's moments in the antiferromagnetic metals that we tested were about right where the measured ones are large, but 1 to 2 μB too high where those are about 2 μB or less. Plain r²SCAN also gives moments, small or large, to many metals that have no magnetic order."], "caution": "Some of these results are doubtful; see the notes after them.", "values": {"magnetic_order": "antiferromagnetic", "kind_of_order_is_decided_in_this_method": true, "net_moment_μB_per_formula_unit": 0.0, "site_moments_μB": {"Mn1": [2.68, -2.68], "Mn2": [2.82, -2.82], "Si": [0.06, -0.06], "N": [0.04, -0.04]}, "list_of_orders": [{"order": "the ground state's order (spins opposed in half of the Mn1–Mn2 pairs at 2.76 Å, half of the Mn2–Mn2 pairs at 2.77 Å, all at 2.85 Å, none of the Mn1–Mn1 pairs at 3.86 Å and none of the Mn2–Mn2 pairs at 4.04 Å)", "energy_meV_per_magnetic_atom": -30}, {"order": "parallel spins", "energy_meV_per_magnetic_atom": 0}, {"order": "spins opposed in half of the Mn1–Mn2 pairs at 2.76 Å, half of the Mn2–Mn2 pairs at 2.77 Å, none at 2.85 Å, all of the Mn1–Mn1 pairs at 3.86 Å and all of the Mn2–Mn2 pairs at 4.04 Å", "energy_meV_per_magnetic_atom": 0.3}]}, "structure": {"cell": {"a": 2.902, "b": 10.312, "c": 7.593}, "sites": [["Mn", "4c", 0, 0.0426, 0.25], ["Mn", "8f", 0, 0.3678, 0.0499], ["Si", "4c", 0, 0.7384, 0.25], ["N", "4a", 0, 0, 0]], "relaxed_in": "r²SCAN", "starting_structure": "a calculated one from the Open Quantum Materials Database"}, "ground_state": {"method": "r²SCAN", "program": "dft", "energy_above_hull_meV_per_atom": 91}, "notes_on_the_results": {"notes": ["By their coarse meshes of k-points, the list's energies can be several meV off.", "Spins are opposed in half of the Mn1–Mn2 pairs at 2.77 Å and in all of the Mn2–Mn2 pairs at 2.83 Å. The pairs that N bridges at over 140° are Mn–N–Mn at 3.90 Å (180°) and 4.05 Å (180°), all parallel.", "This is the lowest state found from 20 collinear starts. The list's distances and energies, per Mn, are from rougher runs with fewer k-points, on the structure relaxed from parallel spins. With the two compared states relaxed and with the full k-points, this state lies 50 meV per Mn below parallel spins. The list leaves out further states, from +5.5 up.", "In its magnetic order, a distortion strains the crystal by up to 0.7% and shifts atoms by up to 0.05 Å, which is averaged out in the structure that is given."]}}